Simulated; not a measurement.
{"formula": "AgMn2SnSe4", "space_group": "I-42m", "property": "lattice thermal conductivity", "of": {"temperature_K": 300}, "method": {"name": "harmonic phonons by finite displacements in r²SCAN+rVV10", "program": "Our DFT code for the forces and phonopy 4.13 for the interpolation, with our own scripts for the force constants and sums", "known_error": "In our tests of r²SCAN, 11 of 136 crystals with a measured structure had an imaginary mode, and in 7 crystals whose lowest mode was at 20i to 73i cm⁻¹, VASP's lay within 9 cm⁻¹ of it."}, "notes": ["The electrons are smeared by 0.15 eV, which weakens any anomaly that comes from the Fermi surface.", "The k-points can move a metal's low modes far: in our tests a denser mesh raised one by half in one metal, and made a large imaginary one real in another.", "Wavevectors q are in the reciprocal axes of the conventional cell.", "The values leave out spin–orbit coupling.", "The remaining notes are on the crystal's structure and ground state.", "Without a U, r²SCAN+rVV10 can turn an insulating sulfide or selenide with moments into a metal, as r²SCAN did GaV₄S₈ in our tests, though most such metals had no gap in HSE06 either.", "r²SCAN+rVV10 can give a metal moments that are too large, or that the real one lacks, and can choose the wrong order."], "values": {"conductivity_W_per_m_K": null}, "structure": {"cell": {"a": 5.957, "c": 12.112}, "sites": [["Ag", "2a", 0, 0, 0], ["Mn", "4d", 0, 0.5, 0.25], ["Sn", "2b", 0, 0, 0.5], ["Se", "8i", 0.2452, 0.2452, 0.1356]], "relaxed_in": "r²SCAN+rVV10", "starting_structure": "a calculated one from the Alexandria database"}, "ground_state": {"method": "r²SCAN+rVV10", "program": "our DFT code", "energy_above_hull_meV_per_atom": 104, "magnetic_order": "ferromagnetic"}, "notes_on_the_results": {"notes": ["No conductivity was calculated, since the Boltzmann equation needs every phonon to be real.", "There are imaginary modes at 1 of the 4 wavevectors that were calculated. The lowest calculated mode is 19i cm⁻¹ at the zone-boundary point q = (0, 0, 1). It has 60% of its kinetic energy on Se, 25% on Mn and 15% on Sn, and moves the atoms mostly perpendicular to c. So in r²SCAN the crystal would distort at 0 K, but that functional can invent such a mode in a magnetic metal. In our test it gave a stable ferromagnet (hcp Co) a mode of about 250i cm⁻¹ in two codes, where PBEsol has a real one at 266 cm⁻¹."]}, "run_times": {"this_property": ["Our DFT code, r²SCAN+rVV10 single point, 48 runs (spin-polarised): from 25 s (8 atoms, 512 k-points) to 5.2 min (16 atoms, 512 k-points) on 16 vCPUs (AMD EPYC), summing to 1.9 h.", "phonopy, phonon spectrum and thermal properties from given force constants (8 atoms): 2 s on 4 vCPUs (AMD EPYC).", "phonopy, phonon density of states from given force constants (8 atoms): 2 s on 4 vCPUs (AMD EPYC).", "Together these used 31 vCPU-hours."]}}